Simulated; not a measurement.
{"material": "amorphous Al₀.₆Ba₀.₄O₁.₃ on Si", "family": "amorphous insulators on silicon, germanium and other cubic channels", "design": {"channel": "Si", "host": "Al", "guest": "Ba", "share": 0.4, "nitrogen": 0}, "what": "one periodic stack of amorphous Al₀.₆Ba₀.₄O₁.₃ and Si(001), with two interfaces", "formula": "Al30Ba20O81Si88", "method": "A stack is periodic, with two abrupt interfaces on Si(001), and has no native oxide, interlayer, hydrogen or fixed charge. The insulator has just enough extra anions to take the electrons of the faces' cut bonds. The insulator was melted and quenched between the faces by the learned potential PET-MAD, with every mass set to 25 u, under restraints that keep the channel whole, its back bonds free of anions, the anions apart and the film unpolarised. Then r²SCAN relaxed it for up to about eight steps at one k-point, with the channel's inner planes held, and lined up the two sides by the potentials at their atoms. The insulator's edges are medians over 6 cells of the glass alone, which PET-MAD quenched and r²SCAN relaxed. They are from PBE0 with 1/ε∞ of exact exchange, in one snapshot of PET-MAD's zero-point and 300 K vibrations. The channel's edges are HSE06's at r²SCAN's lattice, with the valence edge raised as spin–orbit coupling raises r²SCAN's. The code is our DFT code, but for the channel's lattice and spin–orbit shift and the glass's ε∞, which are VASP's.", "check_against_measurements": {"summary": "This method failed its check, against internal photoemission from one group on 12 channels and photoemission from seven groups on silicon. Between channels, a change in the insulator's conduction edge over the channel's valence edge was 0.68 eV off (root mean square), where 0.5 was allowed and predicting no change gives 0.70. A change of insulator was 0.69 eV off for electrons, against 0.64, and 0.87 for holes, against 0.92. Without silica, both were about twice as far off as predicting no change. Against internal photoemission, the conduction edges of insulators other than silica lay 0.5 eV too low on silicon, on average, and 0.5 eV too high on germanium. Barriers for holes were 0.7 eV too high on average, and Al₂O₃'s and HfO₂'s on silicon 0.9 to 2.3 eV too high. Nine of the alloy channels weren't compared, SiGe among them. The channel's gap, which the barrier for electrons subtracts, is unchecked, as are the density, the permittivity and the bonds.", "properties": {}}, "caveats": ["The potential feels no long-range field, and it sets where the ions near the interface end up, and so the interface's dipole. Melting eight pairs again in r²SCAN moved their mean barriers by up to 0.7 eV, and the standard errors leave that out.", "A stack has a gap if r²SCAN gives it over 0.3 eV at its one k-point. The others are averaged in, and the mean is unsound if they are the majority.", "By our own rule, a cell is partly crystallised if its cations' strongest Bragg peak is over half a perfect crystal's. Glassy ones have 0.15 to 0.4 of it, and some lie between.", "The hybrid's gaps of these glasses can miss those of real films by about 2 eV either way. Silica's is 9.9 eV against a measured 8.9 (Afanas'ev and Stesmans, 2000)."], "why_null": "On silicon, melts by this potential put the conduction edges of Al₂O₃, AlN and ZrO₂ 0.9 to 1.7 eV below those from internal photoemission, so such melts' barriers are left null where the cations are mostly Al or mostly Zr.", "against_photoemission": "This very pair wasn't compared. In the check's Al₂O₃ on Si, the insulator's conduction edge over the channel's valence edge is 1.37 eV below the median of 4 series of measurements (whose values span 0.6 eV), and the barrier for holes is 1.87 eV above the median of 6 series of measurements (whose values span 1.0 eV). This design may miss by another amount.", "this_stack": {"electron_barrier_ev": null, "hole_barrier_ev": null, "r2scan_gap_at_one_k_point_ev": 1.172}, "mean_of_all_stacks": {"electron_barrier_ev": null, "hole_barrier_ev": null, "percent_with_a_gap": 100.0}, "partly_crystallised": false, "strongest_bragg_peak_of_the_cations": 0.151, "mean_atom_of_the_channel_faces": {"bonds_to_insulator_anions": 2.0, "bonds_to_insulator_cations": 0.0, "bonds_along_the_face": 0.0, "share_with_under_four_bonds": 0.0}, "largest_force_left_ev_angstrom": 0.083, "quench_ps": 14.1, "structure_from_learned_potential": {"lattice_angstrom": [[10.88, 0.0, 0.0], [0.0, 10.88, 0.0], [0.0, 0.0, 32.762]], "sites_fractional": [["Si", 0.014, 0.0212, 0.4174], ["Si", 0.2239, 0.2304, 0.4172], ["Si", 0.033, 0.5187, 0.4124], ["Si", 0.2341, 0.7362, 0.4176], ["Si", 0.5313, 0.0133, 0.4153], ["Si", 0.7264, 0.2315, 0.4121], ["Si", 0.5157, 0.5142, 0.4218], ["Si", 0.7437, 0.7055, 0.4213], ["Si", 0.132, 0.3722, 0.372], ["Si", 0.3761, 0.1218, 0.3772], ["Si", 0.1218, 0.8758, 0.3763], ["Si", 0.3793, 0.6259, 0.3775], ["Si", 0.6157, 0.3763, 0.3748], ["Si", 0.8753, 0.1249, 0.3736], ["Si", 0.6409, 0.8659, 0.3781], ["Si", 0.8792, 0.6175, 0.3738], ["Si", 0.9989, 0.2518, 0.3319], ["Si", 0.2509, 0.9978, 0.3338], ["Si", 0.9989, 0.7511, 0.333], ["Si", 0.2563, 0.5028, 0.3327], ["Si", 0.4952, 0.2485, 0.333], ["Si", 0.7519, 0.9965, 0.333], ["Si", 0.5032, 0.7519, 0.3347], ["Si", 0.7488, 0.4957, 0.3327], ["Si", 0.125, 0.125, 0.2906], ["Si", 0.375, 0.375, 0.2906], ["Si", 0.125, 0.625, 0.2906], ["Si", 0.375, 0.875, 0.2906], ["Si", 0.625, 0.125, 0.2906], ["Si", 0.875, 0.375, 0.2906], ["Si", 0.625, 0.625, 0.2906], ["Si", 0.875, 0.875, 0.2906], ["Si", 0.0, 0.0, 0.2491], ["Si", 0.25, 0.25, 0.2491], ["Si", 0.0, 0.5, 0.2491], ["Si", 0.25, 0.75, 0.2491], ["Si", 0.5, 0.0, 0.2491], ["Si", 0.75, 0.25, 0.2491], ["Si", 0.5, 0.5, 0.2491], ["Si", 0.75, 0.75, 0.2491], ["Si", 0.125, 0.375, 0.2075], ["Si", 0.375, 0.125, 0.2075], ["Si", 0.125, 0.875, 0.2075], ["Si", 0.375, 0.625, 0.2075], ["Si", 0.625, 0.375, 0.2075], ["Si", 0.875, 0.125, 0.2075], ["Si", 0.625, 0.875, 0.2075], ["Si", 0.875, 0.625, 0.2075], ["Si", 0.0, 0.25, 0.166], ["Si", 0.25, 0.0, 0.166], ["Si", 0.0, 0.75, 0.166], ["Si", 0.25, 0.5, 0.166], ["Si", 0.5, 0.25, 0.166], ["Si", 0.75, 0.0, 0.166], ["Si", 0.5, 0.75, 0.166], ["Si", 0.75, 0.5, 0.166], ["Si", 0.125, 0.125, 0.1245], ["Si", 0.375, 0.375, 0.1245], ["Si", 0.125, 0.625, 0.1245], ["Si", 0.375, 0.875, 0.1245], ["Si", 0.625, 0.125, 0.1245], ["Si", 0.875, 0.375, 0.1245], ["Si", 0.625, 0.625, 0.1245], ["Si", 0.875, 0.875, 0.1245], ["Si", 0.0003, 0.0022, 0.0835], ["Si", 0.2568, 0.2453, 0.0846], ["Si", 0.9956, 0.5046, 0.0828], ["Si", 0.2479, 0.7539, 0.0816], ["Si", 0.4981, 0.0025, 0.0814], ["Si", 0.7471, 0.2539, 0.0823], ["Si", 0.4977, 0.5025, 0.0827], ["Si", 0.7493, 0.7492, 0.0827], ["Si", 0.1322, 0.377, 0.0482], ["Si", 0.3809, 0.1332, 0.0378], ["Si", 0.1227, 0.8811, 0.0395], ["Si", 0.3744, 0.6298, 0.0402], ["Si", 0.6234, 0.3805, 0.0401], ["Si", 0.8771, 0.1301, 0.0429], ["Si", 0.6272, 0.8788, 0.0412], ["Si", 0.8682, 0.6229, 0.0386], ["Si", 0.0208, 0.2489, 0.0066], ["Si", 0.2227, 0.0374, 0.9999], ["Si", 0.9712, 0.7743, 0.0005], ["Si", 0.2643, 0.4769, 0.0034], ["Si", 0.4864, 0.2856, 0.9945], ["Si", 0.7726, 0.9899, 0.0014], ["Si", 0.519, 0.7382, 0.9994], ["Si", 0.7192, 0.5191, 0.9942], ["O", 0.4561, 0.7634, 0.5287], ["O", 0.2172, 0.758, 0.7974], ["O", 0.7738, 0.7891, 0.738], ["Ba", 0.0949, 0.8815, 0.5163], ["O", 0.3096, 0.3166, 0.6346], ["Ba", 0.8156, 0.2299, 0.9173], ["O", 0.9164, 0.3624, 0.7416], ["O", 0.0991, 0.9166, 0.7388], ["Ba", 0.207, 0.5004, 0.5012], ["O", 0.2375, 0.6942, 0.7159], ["Al", 0.5821, 0.2747, 0.7937], ["O", 0.7629, 0.6937, 0.5476], ["O", 0.172, 0.3025, 0.5569], ["O", 0.9829, 0.3818, 0.8213], ["O", 0.6016, 0.3624, 0.7476], ["O", 0.9212, 0.2791, 0.59], ["O", 0.5039, 0.335, 0.8354], ["Ba", 0.2618, 0.2943, 0.8313], ["O", 0.9088, 0.0499, 0.6435], ["Al", 0.4503, 0.8775, 0.568], ["Ba", 0.7798, 0.0659, 0.5051], ["Ba", 0.8405, 0.6628, 0.9079], ["Al", 0.5643, 0.6783, 0.8089], ["Al", 0.2768, 0.3847, 0.5866], ["O", 0.9573, 0.1307, 0.7769], ["O", 0.6059, 0.997, 0.8644], ["O", 0.235, 0.0706, 0.8735], ["Ba", 0.8217, 0.5656, 0.7737], ["Al", 0.7812, 0.4458, 0.6553], ["Al", 0.6154, 0.7767, 0.7359], ["O", 0.7795, 0.2887, 0.4542], ["Ba", 0.4098, 0.9484, 0.8279], ["O", 0.0587, 0.8448, 0.6174], ["O", 0.0154, 0.6616, 0.5217], ["O", 0.3553, 0.9352, 0.7398], ["Ba", 0.4503, 0.2322, 0.498], ["O", 0.0152, 0.7197, 0.958], ["O", 0.9578, 0.9731, 0.4597], ["O", 0.6841, 0.2565, 0.5482], ["O", 0.9539, 0.2397, 0.511], ["O", 0.1691, 0.4327, 0.7063], ["Al", 0.0906, 0.407, 0.9341], ["O", 0.0181, 0.0753, 0.9044], ["O", 0.7453, 0.2396, 0.8012], ["O", 0.2635, 0.2944, 0.4588], ["O", 0.8664, 0.8775, 0.9888], ["O", 0.1183, 0.145, 0.9873], ["Ba", 0.9872, 0.6063, 0.5974], ["Al", 0.5362, 0.9176, 0.6435], ["O", 0.0393, 0.2562, 0.6685], ["O", 0.2987, 0.5092, 0.7792], ["O", 0.8527, 0.922, 0.5668], ["O", 0.6245, 0.6171, 0.4301], ["O", 0.3972, 0.4736, 0.7015], ["Ba", 0.7033, 0.1437, 0.7164], ["O", 0.6571, 0.5306, 0.6804], ["O", 0.9908, 0.4549, 0.4552], ["O", 0.2155, 0.5336, 0.5874], ["Al", 0.0836, 0.0352, 0.7756], ["O", 0.2567, 0.0142, 0.9517], ["O", 0.1236, 0.1214, 0.4275], ["Ba", 0.5555, 0.2568, 0.6142], ["Al", 0.1675, 0.1314, 0.9213], ["O", 0.3222, 0.1979, 0.7074], ["Al", 0.0838, 0.7793, 0.8286], ["O", 0.6209, 0.6336, 0.9847], ["O", 0.1829, 0.2899, 0.914], ["O", 0.9951, 0.4845, 0.8997], ["O", 0.7765, 0.2837, 0.6606], ["Al", 0.7447, 0.8115, 0.5827], ["O", 0.1352, 0.6232, 0.4296], ["O", 0.8134, 0.7118, 0.4646], ["Ba", 0.5125, 0.0206, 0.9318], ["Al", 0.6323, 0.6694, 0.6488], ["Ba", 0.3081, 0.6785, 0.637], ["Al", 0.5503, 0.489, 0.7219], ["Al", 0.9038, 0.2786, 0.7875], ["O", 0.7464, 0.47, 0.9485], ["O", 0.629, 0.1245, 0.4312], ["O", 0.4586, 0.7973, 0.9596], ["O", 0.7275, 0.0583, 0.9612], ["O", 0.377, 0.3884, 0.988], ["O", 0.5645, 0.0612, 0.6619], ["Ba", 0.2363, 0.7361, 0.936], ["Al", 0.0388, 0.221, 0.5557], ["O", 0.5394, 0.2573, 0.9499], ["O", 0.9815, 0.3267, 0.9662], ["O", 0.6829, 0.618, 0.8381], ["O", 0.9817, 0.6545, 0.8295], ["O", 0.7502, 0.4604, 0.6029], ["Ba", 0.7597, 0.9761, 0.8143], ["Al", 0.3996, 0.8671, 0.4914], ["O", 0.8355, 0.465, 0.5205], ["O", 0.3886, 0.8991, 0.6187], ["O", 0.4962, 0.1409, 0.7743], ["O", 0.4157, 0.3714, 0.5595], ["Al", 0.0106, 0.385, 0.6989], ["O", 0.9251, 0.5009, 0.672], ["Al", 0.2905, 0.617, 0.8174], ["O", 0.5751, 0.8285, 0.7861], ["Al", 0.357, 0.0984, 0.7476], ["O", 0.4682, 0.4657, 0.465], ["O", 0.4897, 0.9571, 0.4592], ["O", 0.6028, 0.8962, 0.5905], ["Al", 0.2973, 0.3412, 0.6865], ["O", 0.1252, 0.8258, 0.8778], ["O", 0.5202, 0.6456, 0.6134], ["Al", 0.2681, 0.5428, 0.7297], ["Al", 0.8935, 0.3595, 0.4825], ["Ba", 0.5637, 0.5551, 0.541], ["O", 0.0619, 0.0696, 0.5728], ["Ba", 0.5318, 0.4695, 0.8927], ["Al", 0.9664, 0.9682, 0.6009], ["O", 0.3659, 0.9727, 0.5327], ["O", 0.5681, 0.7935, 0.6821], ["O", 0.4291, 0.6669, 0.8377], ["O", 0.2804, 0.7933, 0.4624], ["Al", 0.912, 0.2113, 0.6402], ["Al", 0.8617, 0.6375, 0.5098], ["Al", 0.7975, 0.3589, 0.5635], ["Ba", 0.9423, 0.8177, 0.6875], ["O", 0.1873, 0.5089, 0.962], ["Al", 0.0979, 0.9836, 0.8693], ["O", 0.5678, 0.6218, 0.7538], ["Al", 0.04, 0.5086, 0.8489], ["Al", 0.2352, 0.8294, 0.7455], ["O", 0.769, 0.7405, 0.6315], ["Ba", 0.2185, 0.0761, 0.6421], ["O", 0.1984, 0.5436, 0.8535], ["O", 0.2283, 0.1059, 0.7824], ["O", 0.0389, 0.9396, 0.8197]]}, "structure_after_r2scan": {"lattice_angstrom": [[10.88, 0.0, 0.0], [0.0, 10.88, 0.0], [0.0, 0.0, 32.762]], "sites_fractional": [["Si", 0.0099, 0.0233, 0.4156], ["Si", 0.2224, 0.2287, 0.4163], ["Si", 0.0305, 0.5198, 0.4112], ["Si", 0.2292, 0.7397, 0.4159], ["Si", 0.53, 0.0112, 0.413], ["Si", 0.7218, 0.2332, 0.4097], ["Si", 0.5106, 0.5176, 0.4202], ["Si", 0.741, 0.7051, 0.4192], ["Si", 0.1319, 0.3729, 0.3718], ["Si", 0.3741, 0.1202, 0.3765], ["Si", 0.1172, 0.8774, 0.375], ["Si", 0.376, 0.6294, 0.3768], ["Si", 0.6111, 0.3783, 0.3738], ["Si", 0.8728, 0.1279, 0.3724], ["Si", 0.6414, 0.8656, 0.3768], ["Si", 0.8768, 0.6172, 0.3727], ["Si", 0.9995, 0.2527, 0.3314], ["Si", 0.2494, 0.9974, 0.3331], ["Si", 0.9977, 0.75, 0.3322], ["Si", 0.2556, 0.503, 0.3323], ["Si", 0.4937, 0.2471, 0.3324], ["Si", 0.7519, 0.9969, 0.3321], ["Si", 0.5031, 0.7518, 0.334], ["Si", 0.7472, 0.4947, 0.332], ["Si", 0.125, 0.125, 0.2906], ["Si", 0.375, 0.375, 0.2906], ["Si", 0.125, 0.625, 0.2906], ["Si", 0.375, 0.875, 0.2906], ["Si", 0.625, 0.125, 0.2906], ["Si", 0.875, 0.375, 0.2906], ["Si", 0.625, 0.625, 0.2906], ["Si", 0.875, 0.875, 0.2906], ["Si", 0.0, 0.0, 0.2491], ["Si", 0.25, 0.25, 0.2491], ["Si", 0.0, 0.5, 0.2491], ["Si", 0.25, 0.75, 0.2491], ["Si", 0.5, 0.0, 0.2491], ["Si", 0.75, 0.25, 0.2491], ["Si", 0.5, 0.5, 0.2491], ["Si", 0.75, 0.75, 0.2491], ["Si", 0.125, 0.375, 0.2075], ["Si", 0.375, 0.125, 0.2075], ["Si", 0.125, 0.875, 0.2075], ["Si", 0.375, 0.625, 0.2075], ["Si", 0.625, 0.375, 0.2075], ["Si", 0.875, 0.125, 0.2075], ["Si", 0.625, 0.875, 0.2075], ["Si", 0.875, 0.625, 0.2075], ["Si", 0.0, 0.25, 0.166], ["Si", 0.25, 0.0, 0.166], ["Si", 0.0, 0.75, 0.166], ["Si", 0.25, 0.5, 0.166], ["Si", 0.5, 0.25, 0.166], ["Si", 0.75, 0.0, 0.166], ["Si", 0.5, 0.75, 0.166], ["Si", 0.75, 0.5, 0.166], ["Si", 0.125, 0.125, 0.1245], ["Si", 0.375, 0.375, 0.1245], ["Si", 0.125, 0.625, 0.1245], ["Si", 0.375, 0.875, 0.1245], ["Si", 0.625, 0.125, 0.1245], ["Si", 0.875, 0.375, 0.1245], ["Si", 0.625, 0.625, 0.1245], ["Si", 0.875, 0.875, 0.1245], ["Si", 0.9999, 0.0025, 0.0834], ["Si", 0.2573, 0.2449, 0.0842], ["Si", 0.9969, 0.503, 0.0828], ["Si", 0.2489, 0.7523, 0.0817], ["Si", 0.4987, 0.0015, 0.0813], ["Si", 0.7482, 0.2526, 0.0821], ["Si", 0.4976, 0.5019, 0.0824], ["Si", 0.7487, 0.7484, 0.0828], ["Si", 0.1327, 0.3756, 0.0472], ["Si", 0.3812, 0.1315, 0.0371], ["Si", 0.1233, 0.8802, 0.0402], ["Si", 0.372, 0.6266, 0.0394], ["Si", 0.6249, 0.38, 0.0401], ["Si", 0.8748, 0.1272, 0.0416], ["Si", 0.6255, 0.8758, 0.041], ["Si", 0.8682, 0.6212, 0.0394], ["Si", 0.0221, 0.245, 0.0064], ["Si", 0.2226, 0.0335, 0.9999], ["Si", 0.974, 0.7707, 0.0024], ["Si", 0.2663, 0.4713, 0.0016], ["Si", 0.4898, 0.2833, 0.9947], ["Si", 0.7724, 0.9812, 0.0006], ["Si", 0.5169, 0.7357, 0.9989], ["Si", 0.7195, 0.5211, 0.9946], ["O", 0.436, 0.7665, 0.5287], ["O", 0.2029, 0.7502, 0.7952], ["O", 0.7639, 0.7814, 0.7358], ["Ba", 0.0812, 0.8711, 0.5119], ["O", 0.2982, 0.3052, 0.6321], ["Ba", 0.8007, 0.233, 0.9239], ["O", 0.9062, 0.3531, 0.7389], ["O", 0.0858, 0.9107, 0.7374], ["Ba", 0.2052, 0.4931, 0.4989], ["O", 0.2261, 0.6905, 0.7128], ["Al", 0.5692, 0.2717, 0.7914], ["O", 0.7475, 0.6896, 0.5441], ["O", 0.16, 0.3028, 0.5547], ["O", 0.9682, 0.3748, 0.819], ["O", 0.5873, 0.3567, 0.7445], ["O", 0.9111, 0.2739, 0.5867], ["O", 0.4966, 0.3357, 0.8337], ["Ba", 0.2596, 0.285, 0.8321], ["O", 0.8993, 0.0441, 0.639], ["Al", 0.4452, 0.8862, 0.5658], ["Ba", 0.7718, 0.0636, 0.5015], ["Ba", 0.8544, 0.6661, 0.9105], ["Al", 0.5513, 0.6735, 0.8049], ["Al", 0.268, 0.3791, 0.5847], ["O", 0.9406, 0.1207, 0.7741], ["O", 0.5902, 0.987, 0.8631], ["O", 0.225, 0.057, 0.8731], ["Ba", 0.8126, 0.5589, 0.7715], ["Al", 0.7694, 0.4396, 0.6524], ["Al", 0.6054, 0.7721, 0.733], ["O", 0.7717, 0.2908, 0.4521], ["Ba", 0.397, 0.9406, 0.8264], ["O", 0.0519, 0.8401, 0.6148], ["O", 0.0043, 0.655, 0.5213], ["O", 0.3403, 0.9312, 0.7383], ["Ba", 0.4515, 0.2287, 0.4959], ["O", 0.022, 0.7116, 0.9606], ["O", 0.9508, 0.9743, 0.4576], ["O", 0.6738, 0.2517, 0.5454], ["O", 0.9459, 0.2362, 0.5078], ["O", 0.1578, 0.4276, 0.7026], ["Al", 0.0899, 0.4001, 0.9326], ["O", 0.0103, 0.0644, 0.9054], ["O", 0.7318, 0.2339, 0.7975], ["O", 0.2615, 0.2912, 0.4583], ["O", 0.8683, 0.8706, 0.9877], ["O", 0.1181, 0.1408, 0.9862], ["Ba", 0.9817, 0.5975, 0.5959], ["Al", 0.5306, 0.9164, 0.6416], ["O", 0.0266, 0.248, 0.6656], ["O", 0.2909, 0.5049, 0.7749], ["O", 0.8463, 0.9135, 0.563], ["O", 0.6213, 0.6183, 0.4291], ["O", 0.3861, 0.4681, 0.6975], ["Ba", 0.6988, 0.1433, 0.7157], ["O", 0.6461, 0.525, 0.6775], ["O", 0.9866, 0.4542, 0.4536], ["O", 0.2116, 0.5301, 0.586], ["Al", 0.0692, 0.0278, 0.7747], ["O", 0.2542, 0.0059, 0.9516], ["O", 0.1206, 0.1211, 0.4265], ["Ba", 0.5448, 0.2483, 0.6119], ["Al", 0.1598, 0.121, 0.9213], ["O", 0.3089, 0.1926, 0.7057], ["Al", 0.071, 0.7713, 0.8271], ["O", 0.6203, 0.6332, 0.984], ["O", 0.177, 0.2791, 0.9124], ["O", 0.9931, 0.4775, 0.8984], ["O", 0.7646, 0.2771, 0.657], ["Al", 0.7365, 0.8062, 0.5798], ["O", 0.1311, 0.6262, 0.4286], ["O", 0.8125, 0.7111, 0.4625], ["Ba", 0.5062, 0.017, 0.9324], ["Al", 0.6228, 0.6647, 0.6462], ["Ba", 0.2964, 0.6849, 0.6335], ["Al", 0.5378, 0.4841, 0.7187], ["Al", 0.8918, 0.2706, 0.7852], ["O", 0.7506, 0.4736, 0.9487], ["O", 0.6257, 0.1244, 0.4284], ["O", 0.457, 0.7913, 0.958], ["O", 0.724, 0.0428, 0.9593], ["O", 0.3805, 0.3852, 0.9858], ["O", 0.5645, 0.0574, 0.6607], ["Ba", 0.2357, 0.7322, 0.9354], ["Al", 0.0302, 0.2163, 0.5525], ["O", 0.548, 0.2514, 0.9508], ["O", 0.9821, 0.3239, 0.9661], ["O", 0.6694, 0.6111, 0.8336], ["O", 0.971, 0.645, 0.8278], ["O", 0.7387, 0.4552, 0.6], ["Ba", 0.7452, 0.9712, 0.8139], ["Al", 0.3952, 0.8725, 0.4897], ["O", 0.8263, 0.4612, 0.5184], ["O", 0.3827, 0.9069, 0.6162], ["O", 0.4791, 0.1389, 0.7737], ["O", 0.4063, 0.3652, 0.5574], ["Al", 0.9997, 0.3773, 0.6961], ["O", 0.9138, 0.4919, 0.6691], ["Al", 0.279, 0.6085, 0.814], ["O", 0.5637, 0.8245, 0.7828], ["Al", 0.3414, 0.0943, 0.7466], ["O", 0.4601, 0.4707, 0.4635], ["O", 0.4927, 0.9519, 0.4569], ["O", 0.5973, 0.8934, 0.5887], ["Al", 0.2863, 0.3351, 0.6839], ["O", 0.1082, 0.8131, 0.8772], ["O", 0.5083, 0.6426, 0.6118], ["Al", 0.2574, 0.5382, 0.7257], ["Al", 0.8877, 0.3585, 0.4802], ["Ba", 0.5483, 0.5549, 0.5394], ["O", 0.0542, 0.0643, 0.569], ["Ba", 0.5375, 0.4817, 0.8881], ["Al", 0.9597, 0.962, 0.5969], ["O", 0.3782, 0.9884, 0.5293], ["O", 0.5606, 0.7905, 0.6793], ["O", 0.4168, 0.6627, 0.8339], ["O", 0.2745, 0.8015, 0.4602], ["Al", 0.8998, 0.2056, 0.6366], ["Al", 0.8512, 0.6327, 0.5079], ["Al", 0.7868, 0.3546, 0.5607], ["Ba", 0.9249, 0.8268, 0.6847], ["O", 0.191, 0.5017, 0.9593], ["Al", 0.0861, 0.973, 0.8696], ["O", 0.5553, 0.6177, 0.75], ["Al", 0.0302, 0.4985, 0.8469], ["Al", 0.2216, 0.8235, 0.7435], ["O", 0.76, 0.7339, 0.6283], ["Ba", 0.2026, 0.0709, 0.6422], ["O", 0.1892, 0.5304, 0.8494], ["O", 0.2125, 0.1011, 0.7812], ["O", 0.0272, 0.9323, 0.8191]]}, "definitions": "The barrier for holes is the channel's valence edge less the insulator's, and that for electrons is the insulator's conduction edge less the channel's. By our own rule, the glass's valence edge passes over one filled level for every 20 anions, which in oxides usually puts it 0.2 to 0.7 eV under the highest, and with nitrogen can put it further. Its conduction edge passes over up to as many empty levels that are spread over fewer than ten atoms.", "run_times": ["r²SCAN and HSE06 on the channel's crystal in our DFT code (8 atoms): 26 s on 16 vCPUs (Intel Xeon).", "melt, quench and vibrations of the glass with PET-MAD, 6 runs (108 atoms): 1,023 to 2,710 s each on 4 vCPUs (AMD EPYC, Intel Xeon).", "r²SCAN relaxation of the glass in our DFT code, 6 runs (108 atoms): 114 to 522 s each on 16 vCPUs (AMD EPYC, Intel Xeon).", "levels of the glass in our DFT code, once with HSE06 and twice with dielectric-dependent PBE0, 6 runs (108 atoms): 257 to 480 s each on 16 vCPUs (Intel Xeon).", "melt and quench of the insulator on the channel with PET-MAD, 10 runs (219 atoms): 889 to 1,910 s each on 16 vCPUs (AMD EPYC, Intel Xeon).", "r²SCAN relaxation of the stack in our DFT code, 10 runs (219 atoms): 110 to 265 s each on 16 vCPUs (AMD EPYC, Intel Xeon)."]}